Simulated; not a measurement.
{"formula": "Na5V3Cl12", "space_group": "P-62m", "property": "orbital make-up of the electronic states", "method": {"name": "r²SCAN+U (U = 1 eV on V), with Löwdin's projections of the states", "program": "our DFT code", "known_error": "In our tests on eleven compounds of Cr to Ni, VASP's U, which acts on other orbitals than our DFT code's, gave the d states 1 to 9 points more of the valence edge, in one made the lowest empty state another band's, and moved the d states' centre up by up to 0.4 eV and the anion's p down by up to 0.6 in the five where those were compared, while another choice of orbitals often changes a share by 10 to 60% of itself."}, "notes": ["Our DFT code projects the states on free atoms' orbitals, made orthogonal by Löwdin's method, and our own script averages over energy, so counts and shares are approximate.", "A shell's centre is the mean energy of the middle 80% of its filled states, over all its element's atoms, and its marks are the means around their 10% and 90% points. Its count includes its share of the bonds, so a formally empty shell has one too.", "Energies are from the Fermi level, and states are counted down to −17 eV. A shell may have gaps between its marks, so its centre is a mean and needn't be a level. Weight in a distant band can pull a mark far out, and the centre too.", "The U lowers the filled states of the shell that it acts on and raises the empty ones, so these figures depend on its size.", "Densities of states are of both spins, and are converged to about 5%, except beside narrow peaks and in dips. Those at the Fermi level are averaged over about 0.1 eV, so beside a steep edge they take in its tail.", "The rest of the states lies in shells that aren't named, such as most elements' outer s, or in no orbital, as between the atoms. Most metals' empty p shells aren't projected on, so their neighbours' counts and shares take in part of that weight.", "The remaining notes are on the crystal's structure and ground state.", "r²SCAN+U can choose the wrong magnetic order, or give one to a crystal that really has none."], "caution": "The crystal's structure or ground state is in some doubt; see the notes after the results.", "structure": {"cell": {"a": 11.654, "c": 3.726}, "sites": [["Na", "2c", "1/3", "2/3", 0], ["Na", "3f", 0.2924, 0, 0], ["V", "3g", 0.677, 0, 0.5], ["Cl", "3f", 0.5389, 0, 0], ["Cl", "3f", 0.8196, 0, 0], ["Cl", "6k", 0.2013, 0.4441, 0.5]], "relaxed_in": "r²SCAN+U (U = 1 eV on V)", "starting_structure": "a guess, made by putting other elements into another crystal's structure, and relaxing or resizing it with learned potentials"}, "values": {"filled_shells": {"V 3d": {"electrons_per_atom": 3.5, "centre_eV": -1.58, "lower_mark_eV": -4.7, "upper_mark_eV": -0.2}, "Cl 3p": {"electrons_per_atom": 5.6, "centre_eV": -3.55, "lower_mark_eV": -4.8, "upper_mark_eV": -2.4}}, "states_at_the_fermi_level_per_eV_per_atom": 0.32, "mean_states_per_eV_per_atom_in_ranges_from_the_fermi_level": {"−1.5 to 0 eV": 0.27, "−0.3 to 0 eV": 0.32, "0 to 0.3 eV": 0.17, "0 to 1.5 eV": 0.033}, "shares_at_the_fermi_level_percent": {"V 3d": 86, "Cl 3p": 12, "the rest": 2}, "states_at_the_fermi_level_per_eV_per_atom_of_its_element": {"V 3d": 1.86, "Cl 3p": 0.065}}, "ground_state": {"method": "r²SCAN+U", "program": "our DFT code", "energy_above_hull_meV_per_atom": 4, "magnetic_order": "ferromagnetic", "kind_of_order_is_decided_in_this_method": false}, "notes_on_the_results": {"notes": ["Within 1.5 eV of the Fermi level the density of states, per eV and atom and averaged over about 0.1 eV, is highest (0.94) at −0.65 eV. It stays above half of that from −0.78 to −0.53 eV. Within 1.5 eV of the Fermi level it is lowest (0.000) at +1.40 eV.", "The remaining notes are on the crystal's structure and ground state.", "The magnetic order is undecided, since the lowest states are too close to rank with confidence.", "The electrons with a U may settle in several states, and this is the lowest that a search found in this cell.", "The crystal comes out as a metal with its U, which suits insulators: a U favours moments, and an order of charges or orbitals that would open a gap can be missed."]}, "run_times": {"this_property": ["Our DFT code, r²SCAN+U single point with density of states (20 atoms, 160 k-points, 882-point k-mesh for the density of states, spin-polarised): 2.8 min on 16 vCPUs (Intel Xeon)."]}}